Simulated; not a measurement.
{"formula": "TiCrSi", "space_group": "Pnma", "property": "magnetocrystalline anisotropy and orbital moments", "method": {"name": "r²SCAN with spin–orbit coupling, in the projected form, by second variation, summed by tetrahedra, without the spins' canting", "program": "dft", "known_error": "On 20 ferromagnetic metals in our tests, given their measured structures and orders, it had the measured easy direction for 16 and the anisotropy constant within a factor of two for 10, but another order can reverse its sign. r²SCAN has no unique form for spins that can tilt. On 60 random magnets with small cells, in the DFT code but with smearing, older PAW data and coarser k-meshes, the spin–orbit part in its multicollinear form, which we trust less, differed from the projected form's by a median of 21%, and had the other sign for 6."}, "notes": ["In the calculated order, spins are opposed in all of the Cr–Cr pairs at 2.56 Å and in none at 3.40 Å. The real crystal's pattern can be another.", "The anisotropy is for 0 K, and includes the dipolar energy. We haven't tested the orbital moments against measurements.", "The remaining notes are on the crystal's structure and ground state.", "r²SCAN puts the magnetic metals Cr, Fe and Co too low in energy beside many of their compounds, so one that has been made can seem unstable, most of all where that element is among its competing phases.", "r²SCAN can give a metal moments that are too large, or that the real one lacks, and can choose the wrong order."], "structure": {"cell": {"a": 6.469, "b": 3.402, "c": 7.705}, "sites": [["Ti", "4c", 0.0397, 0.25, 0.1681], ["Cr", "4c", 0.1295, 0.25, 0.5604], ["Si", "4c", 0.2546, 0.25, 0.8609]], "relaxed_in": "r²SCAN", "starting_structure": "a calculated one from the Open Quantum Materials Database"}, "values": {"anisotropy_constant_MJ_per_m3": 0.055, "anisotropy_energy_meV_per_magnetic_atom": 0.015, "easy_axis": "a", "hard_axis": "b", "direction_is_clear_of_the_k_point_error": false, "orbital_moments_μB": {"spins along a": {"Ti": -0.004, "Cr": -0.01}, "spins along c": {"Ti": -0.006, "Cr": -0.012}}}, "ground_state": {"method": "r²SCAN", "program": "dft", "energy_above_hull_meV_per_atom": 10, "magnetic_order": "antiferromagnetic"}, "notes_on_the_results": {"notes": ["Spin–orbit coupling is added to the collinear state by second variation. In r²SCAN the spin moments within atomic spheres are Ti ±0.40, Cr ±2.17 μB. The magnetic atoms are taken to be those of Cr.", "The easiest direction comes out as a. Spins along c cost 0.0146 meV per magnetic atom more, and along b, the hardest, 0.0173. The barrier between the first two is K = 0.055 MJ/m³, to within about 0.033 from the k-points and how they are summed. K is too near its error, so which direction is easier isn't settled.", "In meV per magnetic atom, the energy along c less that along a is made of +0.0277 from spin–orbit coupling in second variation with smearing, +0.0008 from removing the smearing and −0.0139 from the dipolar fields between the atoms (without a sample's shape). Half the change in each element's spin–orbit energy is Ti −0.0031, Cr +0.0329, Si −0.0019. That splits what two elements cause together equally between them, and would add up to the first part if second order were exact.", "Orbital moments are means over a site's atoms, projected on orthogonalised (Löwdin) atomic orbitals, in second variation, and positive where parallel to the atom's spin.", "The dipolar part is summed over the spin density of the run without spin–orbit coupling. It leaves out each atom's field on itself, taking an atom to be all the points that lie nearest to it. With touching spheres as the atoms, it would be −0.0133 meV per magnetic atom, in place of −0.0139.", "In its projected form, r²SCAN sees the spin density only along the direction that is being tested, so a tilt of the spins away from that direction has no exchange field. Symmetry lets the spins cant when they lie along some of these directions. The projected form leaves out the energy of that canting, which can exceed the whole anisotropy, and reverse its sign.", "The finest k-mesh has 5,832 points. The directions' energies are summed on it by tetrahedra, which have no smearing but converge more slowly with the k-mesh. The density, the spin and orbital moments and the elements' shares have a Gaussian smearing of 0.1 eV. The PAW data and the cutoff, of 528 eV, are the defaults of the DFT code."]}, "run_times": {"this_property": ["r²SCAN single point (12 atoms, 216 k-points, spin-polarised): 41 s on 4 vCPUs (Intel Xeon).", "NumPy and SciPy, dipolar sum over the spin density: 5 s on 4 vCPUs (Intel Xeon).", "r²SCAN single point with force-theorem magnetic anisotropy, continued from the converged state, 2 runs (12 atoms, 216 k-points, spin-polarised): 5.6 min (1,728-point k-mesh for the non-self-consistent bands) and 16 min (5,832-point k-mesh for the non-self-consistent bands) on 4 vCPUs (Intel Xeon).", "Together these used 89 vCPU-minutes."]}}